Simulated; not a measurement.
{"formula": "Y2Mo3O12", "space_group": "Pba2", "property": "point defect", "of": {"defect": "O vacancy", "site": ["O", "4c", 0.0065, 0.3726, 0.4284]}, "method": {"name": "r²SCAN supercell at one k-point, searched from several starting structures in PBEsol, corrected for its size, and set against HSE06's band edges", "program": "VASP 6.6.1, with our DFT code for the band edges and the permittivity, and pydefect 0.10.1 for the correction", "known_error": "Seven anion vacancies' levels were 0.6 eV from measured ones on average; formation energies were 0.5 eV off for Schottky and Frenkel pairs, nearly all in halides, and a like calculation of neutral oxygen vacancies was 0.8 eV off."}, "notes": ["The remaining notes are on the crystal's structure and ground state.", "A real form can lie above another if it is made at high pressure or temperature. DFT can also misrank two forms, as r²SCAN puts rutile above anatase, and hcp Co above bcc.", "In a wide-gap oxide of Ti, V, Nb, Ta, Mo or W, the gap in r²SCAN is typically 0 to 15% below the measured edge of absorption, by our tests."], "caution": "Some of these results are doubtful; see the notes after them.", "values": {"host_band_gap_eV": 5.03, "stable_charges": [2, 1, 0], "further_charges_may_be_stable": true, "transition_levels": [{"charges": "+2/+1", "above_valence_band_eV": 2.9, "below_conduction_band_eV": 2.13}, {"charges": "+1/0", "above_valence_band_eV": 4.19, "below_conduction_band_eV": 0.84}], "formation_energy_with_fermi_level_at_valence_band_top_eV": {"+2": -4.09, "+1": -1.19, "0": 3.0}, "formation_energy_with_fermi_level_in_mid_gap_eV": 0.94, "growth_for_these_energies": {"favours_the_defect": "most", "chemical_potentials_from_elements_at_0_K_eV": {"O": -2.37}, "in_equilibrium_with": ["solid Y₂MoO₆ from the Materials Project", "solid MoO₂ from the Materials Project"]}, "opposite_growth": {"chemical_potentials_from_elements_at_0_K_eV": {"O": -1.1}, "in_equilibrium_with": ["O₂ gas at 1000 K and 1 bar"], "adds_to_formation_energy_eV": 1.27}, "unpaired_electrons": {"+2": 0, "+1": 1, "0": 0}, "capture_of_a_carrier": {"charge_before": 1, "captures": "hole", "zero_phonon_line_eV": 2.9, "relaxation_energy_eV": 1.25, "mean_phonon_energy_meV": 67, "huang_rhys_factor": 18.5, "classical_barrier_to_nonradiative_capture_eV": 0.55, "emission_peak_if_radiative_eV": 1.65, "emission_width_at_300_K_eV": 0.73}}, "structure": {"cell": {"a": 10.319, "b": 10.353, "c": 10.601}, "sites": [["Y", "4c", 0.0067, 0.1876, 0], ["Y", "4c", 0.1878, 0.5038, 0.4744], ["Mo", "4c", 0.0026, 0.7937, 0.38], ["Mo", "4c", 0.205, 0.5119, 0.0936], ["Mo", "4c", 0.2422, 0.7563, 0.7368], ["O", "4c", 0.0065, 0.3726, 0.4284], ["O", "4c", 0.0224, 0.1951, 0.2166], ["O", "4c", 0.1188, 0.1168, 0.4566], ["O", "4c", 0.1141, 0.3854, 0.0278], ["O", "4c", 0.122, 0.8291, 0.8306], ["O", "4c", 0.1279, 0.9945, 0.0476], ["O", "4c", 0.1446, 0.1807, 0.837], ["O", "4c", 0.1546, 0.665, 0.0419], ["O", "4c", 0.1589, 0.8475, 0.4185], ["O", "4c", 0.1695, 0.6421, 0.6363], ["O", "4c", 0.1823, 0.3746, 0.6427], ["O", "4c", 0.1921, 0.5105, 0.2583]], "relaxed_in": "r²SCAN", "starting_structure": "a measured one from the Crystallography Open Database"}, "ground_state": {"method": "r²SCAN", "program": "our DFT code", "energy_above_hull_meV_per_atom": 7, "magnetic_order": "none"}, "notes_on_the_results": {"notes": ["Charges from +2 to 0 were calculated, in a supercell of 68 atoms whose images lie 10.3 Å apart. There, at one mean-value k-point, away from Γ, VASP relaxed eight defect structures with PBEsol, and then, with r²SCAN, the best at each charge that the defect held. A relaxation stops, often at its first step in the second functional, once it is predicted to gain under 4 meV more in the first or 8 meV in the second, and that gain is counted. One that runs out of steps may have up to 50 meV left. The size correction (after Kumagai and Oba) uses a static permittivity of 8.2 to 8.4 by axis. Of the twelve sites that O has, only three were calculated.", "Aligned by the mean electrostatic potential, HSE06's valence-band top lies 0.70 eV below r²SCAN's, and its conduction-band bottom 0.36 eV above r²SCAN's, whose gap is 3.97 eV with the supercell's settings. Unless it is said below, a deep level stays put while those edges move, so its depth changes by that edge's shift.", "At a charge of +2, one O atom nearby moves 2.6 Å, into the empty site (so that the vacancy is then on that atom's site), and then has 1 Mo at 1.74 Å. At a charge of +1, with one unpaired electron and 81% of the atoms' spin on one Mo, one O atom nearby moves 2.9 Å, into the empty site (so that the vacancy is then on that atom's site), and then has 1 Mo at 1.84 Å and 2 Y at 2.31 to 2.37 Å. At a charge of 0, its nearest Mo (at first 1.80 Å away) moves about 0.1 Å outwards.", "At a charge of +1 the defect can capture a hole from the valence-band top, which frees 2.90 eV. The atoms then move, by 3.1 amu^½ Å in mass-weighted distance, and give 1.25 eV to phonons, so the emission peaks at 1.65 eV. Of that relaxation, 0.39 eV is the correction for the cell's size, mostly for the ions' polarisation beyond it. The motion and its forces are only those within the cell. By the forces that set off that motion, the phonons' mean energy is 67 meV, and so the Huang–Rhys factor is 19. That makes the band 0.68 eV wide at half its height in the cold, and 0.73 eV at 300 K. The two states' parabolas cross 0.55 eV up, which is the classical barrier to capture without light. Any error in HSE06's gap passes into these energies. Stiff modes rule the phonons' mean energy, so the Huang–Rhys factor is a lower bound. The hole is taken from its band's edge, though by this method it first traps itself in this crystal, by 0.66 eV, which would lower the zero-phonon line by as much. In our tests in GaN, this method's emission peaks were 0.15 to 0.9 eV too low.", "It didn't settle on every site, so a lower one may have been missed. No run was made at a negative charge, since the search stops where PBEsol shows no level of the defect's own for more electrons, so such a state isn't ruled out.", "O₂ is taken as no richer than at 1000 K and 1 bar, and all else is at 0 K. With the Fermi level less than 2.04 eV above the valence-band top its energy is below zero, so it would form until it had pushed the Fermi level back.", "At a charge of +2 and +1 the vacancy has moved from the site that is named to a neighbouring one, which may be of another kind. Only the nearest neighbours are listed, so longer bonds may be left out. In such a compound of Mo, HSE06's gap may be too wide as well as too narrow, and the levels' depths err with it. The edges' error also passes into the formation energies of charged states, and of those with a shallow or localised carrier.", "The remaining notes are on the crystal's structure and ground state.", "The crystal lies 7 meV per atom above another structure of this formula, one built by analogy with a form of Sm₂Mo₃O₁₂, in space group C2/c."]}, "run_times": {"this_property": ["Our DFT code, r²SCAN single point (68 atoms, 3×3×3 k-mesh): 26 s on 16 vCPUs (AMD EPYC).", "Our DFT code, HSE06 single point with band energies (68 atoms, 4 k-points, bands at 2 k-points): 5.6 min on 32 vCPUs (AMD EPYC).", "Our DFT code, r²SCAN single point with band energies (68 atoms, 3×3×3 k-mesh, bands at 4 k-points): 28 s on 16 vCPUs (AMD EPYC).", "Our DFT code, r²SCAN DFPT Γ-point phonons, permittivity and Born charges with their ground state (68 atoms, 3×3×3 k-mesh, further k-points of its own for the field's response): 20 min on 16 vCPUs (AMD EPYC).", "pydefect, finite-size charge corrections, 10 runs: 2 to 3 s each on 4 vCPUs (AMD EPYC), summing to 28 s.", "Its runs, timed or not, include those on the perfect crystal, and any on an element, but not those behind its hull of competing phases."]}}